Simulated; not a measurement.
{"formula": "C13H8N2O5", "space_group": "P-1", "property": "orbital make-up of the electronic states", "method": {"name": "r²SCAN+rVV10, with Löwdin's projections of the states", "program": "our DFT code", "known_error": "In our tests on 61 crystals, our DFT code and VASP agreed within 0.05 eV on a centre and 1 point on a share nine times in ten, but another choice of orbitals often changes a share by 10 to 60% of itself, and typically moves a centre by 0.1 eV, or by 0.3 for an early metal's d and 0.7 for a metal's p."}, "notes": ["Our DFT code projects the states on free atoms' orbitals, made orthogonal by Löwdin's method, and our own script averages over energy, so counts and shares are approximate.", "A shell's centre is the mean energy of the middle 80% of its filled states, over all its element's atoms, and its marks are the means around their 10% and 90% points. Its count includes its share of the bonds, so a formally empty shell has one too.", "What a shell has below the lowest energy that is counted, as in the 2s bands of N, O and F, is left out, so its count can be short.", "Energies are from the valence-band top, and states are counted down to −12 eV. A shell may have gaps between its marks, so its centre is a mean and needn't be a level. Weight in a distant band can pull a mark far out, and the centre too.", "The shares of the highest filled and the lowest empty state are means over any states that are degenerate with them. Those within 0.3 eV can differ, since a flatter band nearby can outweigh that state.", "The rest of the states lies in shells that aren't named, such as most elements' outer s, or in no orbital, as between the atoms.", "The remaining notes are on the crystal's structure and ground state.", "In a crystal of molecules, the gap in r²SCAN+rVV10 was typically 35 to 45% narrower than by G₀W₀ in our tests."], "structure": {"cell": {"a": 7.375, "b": 7.867, "c": 10.361, "alpha": 76.57, "beta": 85.62, "gamma": 69.96}, "sites": [["C", "2i", 0.0014, 0.0419, 0.2571], ["C", "2i", 0.0451, 0.2048, 0.2132], ["C", "2i", 0.0827, 0.8936, 0.1942], ["C", "2i", 0.1255, 0.9852, 0.6266], ["C", "2i", 0.1722, 0.2121, 0.1078], ["C", "2i", 0.2049, 0.9078, 0.0866], ["C", "2i", 0.252, 0.0678, 0.0428], ["C", "2i", 0.3067, 0.833, 0.6107], ["C", "2i", 0.3389, 0.4377, 0.4243], ["C", "2i", 0.3911, 0.6825, 0.7145], ["C", "2i", 0.4011, 0.8492, 0.4888], ["C", "2i", 0.4251, 0.2863, 0.5261], ["C", "2i", 0.4338, 0.4514, 0.3035], ["H", "2i", 0.0132, 0.6789, 0.7392], ["H", "2i", 0.0433, 0.7698, 0.2282], ["H", "2i", 0.2024, 0.5404, 0.4406], ["H", "2i", 0.2616, 0.7948, 0.0357], ["H", "2i", 0.3229, 0.6681, 0.8108], ["H", "2i", 0.3388, 0.9656, 0.4077], ["H", "2i", 0.3429, 0.0849, 0.9574], ["H", "2i", 0.372, 0.5667, 0.2217], ["O", "2i", 0.0826, 0.1353, 0.5476], ["O", "2i", 0.1225, 0.5202, 0.0994], ["O", "2i", 0.1856, 0.3968, 0.6726], ["O", "2i", 0.3576, 0.3756, 0.9843], ["O", "2i", 0.3973, 0.1242, 0.7381], ["N", "2i", 0.221, 0.3809, 0.0604], ["N", "2i", 0.329, 0.2686, 0.6546]], "relaxed_in": "r²SCAN+rVV10", "starting_structure": "a measured one from the Crystallography Open Database"}, "values": {"filled_shells": {"C 2p": {"electrons_per_atom": 2.8, "centre_eV": -4.44, "lower_mark_eV": -9.3, "upper_mark_eV": -0.7}, "H 1s": {"electrons_per_atom": 0.7, "centre_eV": -5.34, "lower_mark_eV": -9.5, "upper_mark_eV": -2.9}, "O 2p": {"electrons_per_atom": 4.4, "centre_eV": -3.07, "lower_mark_eV": -7.8, "upper_mark_eV": -0.6}, "N 2p": {"electrons_per_atom": 1.9, "centre_eV": -7.5, "lower_mark_eV": -8.9, "upper_mark_eV": -6.0}}, "shares_within_0.3_eV_of_the_valence_band_top_percent": {"O 2p": 65, "C 2p": 30, "H 1s": 1, "the rest": 4}, "shares_within_0.3_eV_of_the_conduction_band_bottom_percent": {"O 2p": 40, "C 2p": 33, "N 2p": 24, "the rest": 3}, "shares_of_the_highest_filled_state_percent": {"O 2p": 61, "C 2p": 34, "H 1s": 1, "the rest": 4}, "shares_of_the_lowest_empty_state_percent": {"C 2p": 41, "O 2p": 35, "N 2p": 21, "the rest": 3}}, "ground_state": {"method": "r²SCAN+rVV10", "program": "our DFT code", "energy_above_hull_meV_per_atom": 469, "magnetic_order": "none"}, "run_times": {"this_property": ["Our DFT code, r²SCAN+rVV10 single point with density of states (56 atoms, 48 k-points, 384-point k-mesh for the density of states): 2.6 min on 16 vCPUs (Intel Xeon)."]}}